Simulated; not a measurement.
{"formula": "Mn2Fe3Zn", "space_group": "P4/mmm", "property": "optical response and colour of a metal", "method": {"name": "r²SCAN", "program": "dft", "known_error": "In our tests on 21 metals, its reflectance near 633 nm missed the measured one by 4 percentage points in the median, but by 19 to 28 in copper, TiN and AuAl₂, and in an earlier test by 38 in VN."}, "notes": ["The spectrum is that of independent particles, without local fields or spin–orbit coupling. The free electrons' damping isn't calculated, but taken as 0.1 eV. The transitions between bands are smeared by 0.1 eV, and their lifetimes, which would smooth peaks and dips, are left out.", "A reflectance is a flat surface's at normal incidence, and the colour is that of its mirror reflection in daylight. They and ε are means over polarisations. The film is free-standing and has that mean ε, and the sunlight is AM1.5G. The sphere is far smaller than the wavelength, and a value for a range is a mean over photon energy.", "These are the figures of the magnetic order that is given, and can change much with that order. The plasma energy and colour can be far off if the moments are false. Its magnetic order, with its orbitals, has less symmetry than the structure, and so adds to any difference between polarisations. Domains, or warmth, would average that part out.", "The lowest plasmon is taken as the first energy at which ε₁ rises through zero with an ε₂ under 2, or under 5 if that zero is sharp. The strongest peak of energy loss can lie far higher. Over 8 eV ε₁ often grazes zero, so the plasmon can be many eV wide, and another zero could have counted. Its energy hasn't been tested against measurement.", "The remaining notes are on the crystal's structure and ground state.", "r²SCAN puts the magnetic metals Cr, Fe and Co too low in energy beside many of their compounds, so one that has been made can seem unstable, most of all where that element is among its competing phases.", "r²SCAN can give a metal moments that are too large, or that the real one lacks, and can choose the wrong order.", "r²SCAN's large moments on Mn made several metals' volumes over 5% too large in our tests."], "caution": "The crystal's structure or ground state is in some doubt; see the notes after the results.", "structure": {"cell": {"a": 2.583, "c": 11.561}, "sites": [["Mn", "2g", 0, 0, 0.1667], ["Fe", "1c", 0.5, 0.5, 0], ["Fe", "2h", 0.5, 0.5, 0.3338], ["Zn", "1b", 0, 0, 0.5]], "relaxed_in": "r²SCAN", "starting_structure": "a calculated one from the Alexandria database"}, "values": {"unscreened_plasma_energy_of_free_electrons_eV": 3.29, "least_unscreened_plasma_energy_over_polarisations_eV": 2.52, "polarisation_of_plasmon_and_onset": "across c", "lowest_plasmon_eV": 12.48, "interband_onset_eV": null, "reflectance_percent": {"450 nm": 57, "550 nm": 60, "633 nm": 62, "650 nm": 63}, "permittivity_at_633_nm": {"ε1": -6.5, "ε2": 24}, "interband_ε2": {"0.5 eV": 90, "0.75 eV": 54, "1 eV": 53, "1.25 eV": 41, "1.5 eV": 32, "2 eV": 23, "3 eV": 12, "5 eV": 7.6}, "plasmonic_quality_−ε1/ε2_at_633_nm": 0.27, "colour_CIELAB": {"L*": 82, "a*": 0, "b*": 3, "C*": 3}, "sunlight_absorbed_by_an_opaque_piece_percent": 37, "daylight_through_a_10_nm_film_percent": 20, "width_of_hyperbolic_range_eV": 0.0, "absorption_of_a_small_sphere_in_water_um2_per_um3": {"400 to 700 nm": 15, "700 to 1350 nm": 4.0}, "mean_interband_ε2_from_800_to_2500_nm": 51}, "ground_state": {"method": "r²SCAN", "program": "dft", "energy_above_hull_meV_per_atom": 132, "magnetic_order": "ferrimagnetic"}, "notes_on_the_results": {"notes": ["The free electrons' plasma energy is 3.29 eV (3.6 across c and 2.5 along c). The plasmon is given for light polarised across c, where the crystal conducts best. That polarisation's ε₁ first rises through zero at 1.23 eV, but with an ε₂ of 33 that is too damped to count as a plasmon. The lowest zero that is sharp, or has little loss, is the plasmon at 12.48 eV.", "For light polarised across c, the ε₂ of the transitions between bands is already over 1 at 0.3 eV, the lowest energy that is looked at, so no onset is given. A clear window, in which it stays under 1 just above the plasmon, is looked for only where the plasmon lies under 5 eV.", "At 633 nm, depending on the polarisation, it reflects 59% across c and 68% along c, a contrast of 9 points.", "The absorption of a small sphere of it in water has no strong, clear peak between 0.5 and 5 eV, but rises to 69 μm² per μm³ by 5 eV. The sphere's plasmon needs ε₁ near −3.5 and a small ε₂.", "From 0.3 eV, the lowest energy that is looked at, to 1.07 eV, ε₁ is negative for one polarisation and positive for another, and that is the widest of several such stretches. But to count as hyperbolic it has to be larger in size than ε₂ in both, and no such range is 0.05 eV wide. Within that stretch it comes nearest at 0.61 eV, where ε is −30 + 76i across c and 32 + 79i along c.", "The remaining notes are on the crystal's structure and ground state.", "In its magnetic order, a distortion shifts atoms by up to 0.02 Å, which is averaged out in the structure that is given."]}, "run_times": {"this_property": ["r²SCAN single point with independent-particle optics (6 atoms, 1,176 k-points, 588-point k-mesh for the optics, 97 bands, k·p interpolation between the k-points, spin-polarised): 3.0 min on 4 vCPUs (AMD EPYC)."]}}